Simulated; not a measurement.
{"formula": "Mg2CuAl", "space_group": "P4mm", "property": "electric field gradients and quadrupole couplings", "method": {"name": "r²SCAN", "program": "dft", "known_error": "In our tests on 74 crystals, 83 quadrupole couplings of various elements lay typically 10% from the measured ones, and within 25% four times in five, though small ones can be far off."}, "notes": ["The gradients are for atoms at rest. Vzz is the tensor's principal value of largest size. A coupling is the size of eQVzz/h, for the isotope's tabulated quadrupole moment Q (Stone, IAEA, INDC(NDS)-0833, 2021). A site's number counts its element's sites in the structure's order."], "caution": "Some of these results are doubtful; see the notes after them.", "structure": {"cell": {"a": 3.014, "c": 7.625}, "sites": [["Mg", "1a", 0, 0, 0], ["Mg", "1b", 0.5, 0.5, 0.318], ["Cu", "1a", 0, 0, 0.5456], ["Al", "1b", 0.5, 0.5, 0.7245]], "relaxed_in": "r²SCAN", "starting_structure": "a calculated one from the Alexandria database"}, "values": {"sites": {"Mg1": {"Vzz_1e21_V_per_m2": 0.07, "asymmetry": 0.0, "isotope": "25Mg", "quadrupole_coupling_size_MHz": 0.319, "highest_NQR_line_MHz": 0.096}, "Mg2": {"Vzz_1e21_V_per_m2": 0.12, "asymmetry": 0.0, "isotope": "25Mg", "quadrupole_coupling_size_MHz": 0.589, "highest_NQR_line_MHz": 0.177}, "Cu": {"Vzz_1e21_V_per_m2": 0.78, "asymmetry": 0.0, "Vzz_axis": "along c", "isotope": "63Cu", "quadrupole_coupling_size_MHz": 4.15, "highest_NQR_line_MHz": 2.07}, "Al": {"Vzz_1e21_V_per_m2": -0.16, "asymmetry": 0.0, "isotope": "27Al", "quadrupole_coupling_size_MHz": 0.58, "highest_NQR_line_MHz": 0.174}}}, "ground_state": {"method": "r²SCAN", "program": "dft", "energy_above_hull_meV_per_atom": 107, "magnetic_order": "none"}, "notes_on_the_results": {"notes": ["At Cu, a coarser mesh of k-points changes the gradient by 9%.", "By Löwdin's projections, Cu's d orbitals hold 9.78 electrons, and dxy + dx²−y² − (dxz + dyz)/2 − dz² is −0.02, with z along the axis of Vzz. These counts move charge from anions to cations, so they compare only between sites with like neighbours, and to about 0.03 electron. A positive imbalance makes Vzz more positive, but uneven p orbitals, which aren't counted, often outweigh it.", "At Mg1, Mg2 and Al, a coarser mesh of k-points may change the gradient by up to a quarter, or by 0.04 × 10²¹ V/m² where it is small."]}, "run_times": {"this_property": ["r²SCAN single point with electric field gradients (4 atoms, 14,580 k-points): 28 s on 16 vCPUs (Intel Xeon).", "r²SCAN single point with electric field gradients (4 atoms, 5,488 k-points): 45 s on 4 vCPUs (Intel Xeon).", "r²SCAN single point (4 atoms, 2,904 k-points): 30 s on 4 vCPUs (Intel Xeon).", "Together these used 12 vCPU-minutes."]}}